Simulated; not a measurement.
{"formula": "CaRh2PdB", "space_group": "P4/mmm", "property": "magnetic moments under pressure", "method": {"name": "r²SCAN, from cells of slightly less and more volume with the shape and atoms relaxed, at 0 K", "program": "dft", "known_error": "In our tests of r²SCAN on three strongly magnetic metals, the net moment's fall with pressure was within 12% of the measured one in two of them, but three times too small in YFe₂, and in 29 crystals whose d ln m/d ln V was 1 or more, another meta-GGA found no magnetic order in half, and typically differed by a factor of two in the rest."}, "caution": "The crystal's structure or ground state is in some doubt; see the notes after the results.", "values": {"log_moment_slope_with_log_volume": 1.45, "hydrostatic_bulk_modulus_GPa": 157}, "structure": {"cell": {"a": 4.177, "c": 4.245}, "sites": [["Ca", "1a", 0, 0, 0], ["Rh", "2e", 0, 0.5, 0.5], ["Pd", "1c", 0.5, 0.5, 0], ["B", "1d", 0.5, 0.5, 0.5]], "relaxed_in": "r²SCAN", "starting_structure": "a calculated one from the Alexandria database"}, "ground_state": {"method": "r²SCAN", "program": "dft", "energy_above_hull_meV_per_atom": 98, "magnetic_order": "ferromagnetic", "kind_of_order_is_decided_in_this_method": false}, "notes_on_the_results": {"notes": ["With 2% less and more volume (steps of 0.02 in ln V), and the shape and atoms relaxed, in the same magnetic order, the pressure changes by +3.28 and −2.98 GPa, which is a bulk modulus of 157 GPa. Each 1% of volume changes a by 0.31% and c by 0.38%.", "The integral of the spin density's size, which is 0.13 μB per atom, changes by −3.20% when squeezed and by +2.60% when stretched, so d ln m/d ln V is 1.45. The net moment changes by −0.015 and +0.012 μB per formula unit.", "The remaining notes are on the crystal's structure and ground state.", "The magnetic order is undecided, since the lowest states are too close to rank with confidence. DFT often gives a metal weak moments that the real one lacks, so this one's may not be real."]}, "run_times": {"this_property": ["r²SCAN relaxation in a fixed cell, 5 runs (5 atoms, 1,152 k-points, spin-polarised, 1 step): 5 to 12 s each on 16 vCPUs, summing to 41 s."]}}